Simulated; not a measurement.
{"formula": "Pb3SnTe4", "space_group": "Pmn2_1", "property": "vacancy", "of": {"defect": "Sn vacancy", "charge": 0}, "method": {"name": "r²SCAN+rVV10 supercell, relaxed in a fixed cell", "program": "dft", "known_error": "In 25 pure metals the vacancy's energy was 0.3 eV from the measured one on average and up to 1.1 eV off, and five vacancies other than O's in compounds with a gap were 0.2 to 1.1 eV too low; no alloy or metallic compound was checked, and of magnetic compounds only two oxides, whose O vacancies were 0.3 and 0.9 eV too high."}, "notes": ["Only the neutral defect was calculated, though in a crystal with a gap a charged one may cost less.", "The values leave out spin–orbit coupling.", "The remaining notes are on the crystal's structure and ground state.", "The ground state's two gaps alone don't show whether spin–orbit coupling has inverted the bands.", "Without spin–orbit coupling, the gap in r²SCAN+rVV10 of a compound of Pb, Bi or Po can be far wider than the real one, as it is in PbTe and Bi₂Te₃.", "With spin–orbit coupling a gap in r²SCAN+rVV10 is usually too narrow, unless the bands are inverted, so it needn't be nearer the real one than the gap without."], "caution": "The crystal's structure or ground state is in some doubt; see the notes after the results.", "values": {"formation_energy_with_its_atom_put_in_its_element_eV": null, "element_as": null, "change_of_net_moment_muB": null}, "structure": {"cell": {"a": 8.939, "b": 10.896, "c": 6.515}, "sites": [["Pb", "2a", 0, 0.1804, 0], ["Pb", "4b", 0.2262, 0.6602, 0.0023], ["Sn", "2a", 0, 0.8448, 0.514], ["Te", "2a", 0, 0.1789, 0.4941], ["Te", "2a", 0, 0.8781, 0.9784], ["Te", "4b", 0.2256, 0.6465, 0.493]], "relaxed_in": "r²SCAN+rVV10", "starting_structure": "a calculated one from the Alexandria database"}, "ground_state": {"method": "r²SCAN+rVV10", "program": "dft", "energy_above_hull_meV_per_atom": 155, "magnetic_order": "none"}, "notes_on_the_results": {"notes": ["Its energy isn't settled. Of the 50 atoms over 5.4 Å away, it moves 28 by more than the 0.5 Å that is allowed. The largest such move is Te's 2.32 Å, so the supercell may be too small for it, or the crystal unstable. The crystal itself has a lower form, into which the defect lets it relax. With the atom put back, the supercell of 64 atoms relaxes to 50 meV per atom under the crystal, or 3.17 eV in all. There Pb has moved furthest, by 1.36 Å, and to within 0.1 Å the space group is P2_1. In a supercell of 64 atoms that repeats every 14.1 Å, the calculation gave 1.13 eV for the vacancy, against grey Sn (space group Fd-3m). The vacancy is set against the supercell relaxed without it, which lies 3.17 eV under the undistorted crystal. A lone vacancy's energy in this crystal may be very different, so nothing here counts as a value. A learned potential (PET-OMat) gave DFT its first guess. Four further starting structures for DFT had a new bond between two of the vacancy's anions. One of those gave the lowest form, though those anions moved apart again. Its lead over the other forms may include the crystal's own gain.", "The remaining notes are on the crystal's structure and ground state.", "Another structure of this formula, one from the Materials Project in space group P4/mmm, lies 151 meV per atom below the crystal."]}, "run_times": {"this_property": ["The learned potential PET-OMat, relaxations of a supercell with a vacancy (63 atoms, 1 defect position): 37 s on 16 vCPUs (AMD EPYC).", "r²SCAN+rVV10 relaxation in a fixed cell, 7 runs (9 k-points): from 2.0 min (63 atoms, 9 steps) to 6.6 min (63 atoms, 17 steps) on 16 vCPUs (AMD EPYC), summing to 28 min.", "r²SCAN+rVV10 single point, 16 runs: from 23 s (16 atoms, 108 k-points) to 2.6 min (63 atoms, 3×3×3 k-mesh) on 16 vCPUs (AMD EPYC), summing to 26 min.", "r²SCAN+rVV10 single point (16 atoms, 36 k-points): 29 s on 4 vCPUs (AMD EPYC).", "Together these used 15 vCPU-hours.", "Its runs, timed or not, include those on the perfect crystal, but not any shared ones behind its element's energy."]}}